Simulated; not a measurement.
{"material": "amorphous Sc₀.₉Sr₀.₁O₁.₄₅ on GaN", "family": "amorphous insulators on GaN and silicon carbide", "design": {"channel": "GaN", "host": "Sc", "guest": "Sr", "share": 0.1, "nitrogen": 0}, "what": "one periodic stack of amorphous Sc₀.₉Sr₀.₁O₁.₄₅ and GaN(0001), with two interfaces", "formula": "Ga120Sc42Sr5H18N120O77", "method": "Quenched from the melt with the learned potential PET-MAD, and partly relaxed in r²SCAN with the channel's inner planes held. The barriers use this stack's line-up, HSE06 edges for the channel, and dielectric-dependent PBE0 edges for the vibrating glass. The channel is two mirrored halves, whose backs are capped with hydrogen and face each other across a gap.", "check_against_measurements": {"summary": "Barriers for holes were compared with 18 photoemission values from three groups, mostly of simple oxides on GaN. A change of insulator within one group's values was 0.63 eV off, against 1.03 eV for predicting no change, but among the metal oxides alone it was hardly better than predicting no change. Barriers for electrons failed the same check (1.6 eV off, no better than no change), and oxynitrides, the interface's own dipole and the other properties are unchecked.", "properties": {"barrier for holes": {"bar": "missed, with an error in a change of 0.63 eV, where 0.5 was allowed and predicting no change gives 1.03", "least_change_taken_as_resolved": "0.65 eV"}}, "failed": {"barrier for electrons": "an error in a change of 1.63 eV, against a bar of 0.50 and 1.60 for predicting no change"}}, "known_limit": "Against 12 measured cases on GaN and SiC, ten of this method's conduction edges were within about 0.8 eV, as often high as low. MgO's was about 3 eV too low, and that of an oxide of Al and Ti 1.5 eV too high. So a change in the barrier for electrons between insulators was no better than predicting none.", "caveats": ["By our own rule, a cell is partly crystallised if its cations' strongest Bragg peak is over half a perfect crystal's. Glassy ones have 0.15 to 0.4 of it, and some lie between.", "The hybrid's gaps of these glasses can miss those of real films by about 2 eV either way. Silica's is 9.9 eV against a measured 8.9 (Afanas'ev and Stesmans, 2000), and MgO's barriers on GaN are 2.3 eV for holes and 0.1 for electrons, against a measured 1.2 and 2.8 (Supardan and colleagues, 2019)."], "quench_ps": 13.8, "partly_crystallised": false, "strongest_bragg_peak_of_the_cations": 0.441, "barriers_ev": {"electrons": 1.517, "holes": 1.241}, "r2scan_gap_at_one_k_point_ev": 2.381, "largest_force_left_ev_angstrom": 0.044, "structure_from_learned_potential": {"lattice_angstrom": [[9.567, 5.524, 0.0], [-9.567, 5.524, 0.0], [0.0, 0.0, 46.899]], "sites_fractional": [["Ga", 0.0054, 0.5032, 0.5997], ["Ga", 0.1709, 0.8356, 0.5987], ["Ga", 0.0053, 0.0017, 0.5984], ["Ga", 0.1711, 0.3356, 0.598], ["Ga", 0.3372, 0.6696, 0.5972], ["Ga", 0.34, 0.1703, 0.5977], ["Ga", 0.5055, 0.5015, 0.5965], ["Ga", 0.674, 0.8368, 0.5976], ["Ga", 0.5061, 0.0034, 0.5976], ["Ga", 0.6728, 0.3356, 0.5973], ["Ga", 0.8381, 0.6689, 0.5997], ["Ga", 0.8402, 0.1693, 0.5986], ["N", 0.1702, 0.6694, 0.5848], ["N", 0.3377, 0.0018, 0.5847], ["N", 0.1716, 0.1689, 0.5848], ["N", 0.3368, 0.5024, 0.5844], ["N", 0.5047, 0.8355, 0.5844], ["N", 0.5053, 0.3342, 0.5836], ["N", 0.6722, 0.6695, 0.5846], ["N", 0.8407, 0.0041, 0.5844], ["N", 0.6734, 0.1682, 0.5844], ["N", 0.8397, 0.5032, 0.5852], ["N", 0.0054, 0.8363, 0.5847], ["N", 0.0047, 0.3364, 0.5849], ["Ga", 0.1665, 0.6668, 0.5431], ["Ga", 0.3335, 0.9999, 0.543], ["Ga", 0.167, 0.1667, 0.543], ["Ga", 0.3335, 0.5002, 0.5427], ["Ga", 0.5006, 0.8337, 0.5428], ["Ga", 0.5006, 0.3331, 0.5424], ["Ga", 0.668, 0.6673, 0.5429], ["Ga", 0.8346, 0.001, 0.5429], ["Ga", 0.6679, 0.1669, 0.5428], ["Ga", 0.8347, 0.5009, 0.5434], ["Ga", 0.0005, 0.8336, 0.5433], ["Ga", 0.0005, 0.334, 0.5432], ["N", 0.0, 0.5, 0.5292], ["N", 0.1667, 0.8333, 0.5292], ["N", 0.0, 0.0, 0.5292], ["N", 0.1667, 0.3333, 0.5292], ["N", 0.3333, 0.6667, 0.5292], ["N", 0.3333, 0.1667, 0.5292], ["N", 0.5, 0.5, 0.5292], ["N", 0.6667, 0.8333, 0.5292], ["N", 0.5, 0.0, 0.5292], ["N", 0.6667, 0.3333, 0.5292], ["N", 0.8333, 0.6667, 0.5292], ["N", 0.8333, 0.1667, 0.5292], ["Ga", 0.0, 0.5, 0.4875], ["Ga", 0.1667, 0.8333, 0.4875], ["Ga", 0.0, 0.0, 0.4875], ["Ga", 0.1667, 0.3333, 0.4875], ["Ga", 0.3333, 0.6667, 0.4875], ["Ga", 0.3333, 0.1667, 0.4875], ["Ga", 0.5, 0.5, 0.4875], ["Ga", 0.6667, 0.8333, 0.4875], ["Ga", 0.5, 0.0, 0.4875], ["Ga", 0.6667, 0.3333, 0.4875], ["Ga", 0.8333, 0.6667, 0.4875], ["Ga", 0.8333, 0.1667, 0.4875], ["N", 0.1667, 0.6667, 0.4739], ["N", 0.3333, 1.0, 0.4739], ["N", 0.1667, 0.1667, 0.4739], ["N", 0.3333, 0.5, 0.4739], ["N", 0.5, 0.8333, 0.4739], ["N", 0.5, 0.3333, 0.4739], ["N", 0.6667, 0.6667, 0.4739], ["N", 0.8333, 1.0, 0.4739], ["N", 0.6667, 0.1667, 0.4739], ["N", 0.8333, 0.5, 0.4739], ["N", 0.0, 0.8333, 0.4739], ["N", 1.0, 0.3333, 0.4739], ["Ga", 0.1667, 0.6667, 0.4321], ["Ga", 0.3333, 1.0, 0.4321], ["Ga", 0.1667, 0.1667, 0.4321], ["Ga", 0.3333, 0.5, 0.4321], ["Ga", 0.5, 0.8333, 0.4321], ["Ga", 0.5, 0.3333, 0.4321], ["Ga", 0.6667, 0.6667, 0.4321], ["Ga", 0.8333, 1.0, 0.4321], ["Ga", 0.6667, 0.1667, 0.4321], ["Ga", 0.8333, 0.5, 0.4321], ["Ga", 0.0, 0.8333, 0.4321], ["Ga", 1.0, 0.3333, 0.4321], ["N", 0.0, 0.5, 0.4185], ["N", 0.1667, 0.8333, 0.4185], ["N", 0.0, 0.0, 0.4185], ["N", 0.1667, 0.3333, 0.4185], ["N", 0.3333, 0.6667, 0.4185], ["N", 0.3333, 0.1667, 0.4185], ["N", 0.5, 0.5, 0.4185], ["N", 0.6667, 0.8333, 0.4185], ["N", 0.5, 0.0, 0.4185], ["N", 0.6667, 0.3333, 0.4185], ["N", 0.8333, 0.6667, 0.4185], ["N", 0.8333, 0.1667, 0.4185], ["Ga", 0.0, 0.5, 0.3767], ["Ga", 0.1667, 0.8333, 0.3767], ["Ga", 0.0, 0.0, 0.3767], ["Ga", 0.1667, 0.3333, 0.3767], ["Ga", 0.3333, 0.6667, 0.3767], ["Ga", 0.3333, 0.1667, 0.3767], ["Ga", 0.5, 0.5, 0.3767], ["Ga", 0.6667, 0.8333, 0.3767], ["Ga", 0.5, 0.0, 0.3767], ["Ga", 0.6667, 0.3333, 0.3767], ["Ga", 0.8333, 0.6667, 0.3767], ["Ga", 0.8333, 0.1667, 0.3767], ["N", 0.1667, 0.6667, 0.3631], ["N", 0.3333, 1.0, 0.3631], ["N", 0.1667, 0.1667, 0.3631], ["N", 0.3333, 0.5, 0.3631], ["N", 0.5, 0.8333, 0.3631], ["N", 0.5, 0.3333, 0.3631], ["N", 0.6667, 0.6667, 0.3631], ["N", 0.8333, 1.0, 0.3631], ["N", 0.6667, 0.1667, 0.3631], ["N", 0.8333, 0.5, 0.3631], ["N", 0.0, 0.8333, 0.3631], ["N", 1.0, 0.3333, 0.3631], ["H", 0.3333, 1.0, 0.3413], ["H", 0.1667, 0.1667, 0.3413], ["H", 0.3333, 0.5, 0.3413], ["H", 0.5, 0.8333, 0.3413], ["H", 0.6667, 0.6667, 0.3413], ["H", 0.6667, 0.1667, 0.3413], ["H", 0.8333, 0.5, 0.3413], ["H", 0.0, 0.8333, 0.3413], ["H", 1.0, 0.3333, 0.3413], ["Ga", 0.9971, 0.4984, 0.9986], ["Ga", 0.1662, 0.8317, 0.9992], ["Ga", 0.0017, 0.0007, 0.9988], ["Ga", 0.1698, 0.3341, 0.0007], ["Ga", 0.3324, 0.6666, 0.9994], ["Ga", 0.3313, 0.167, 0.9984], ["Ga", 0.5024, 0.5041, 0.0002], ["Ga", 0.6676, 0.8394, 0.9983], ["Ga", 0.4984, 0.9985, 0.9973], ["Ga", 0.6665, 0.335, 0.9985], ["Ga", 0.8328, 0.6695, 0.999], ["Ga", 0.8366, 0.1681, 0.0087], ["N", 0.1641, 0.6653, 0.0133], ["N", 0.3344, 0.0017, 0.0125], ["N", 0.1666, 0.1655, 0.0134], ["N", 0.3355, 0.503, 0.014], ["N", 0.4995, 0.8352, 0.0127], ["N", 0.4986, 0.3324, 0.013], ["N", 0.6674, 0.6726, 0.0133], ["N", 0.8371, 0.001, 0.0145], ["N", 0.666, 0.1663, 0.0125], ["N", 0.8314, 0.5008, 0.0128], ["N", 0.0007, 0.8336, 0.0131], ["N", 0.0033, 0.3349, 0.0149], ["Ga", 0.1665, 0.6668, 0.0548], ["Ga", 0.3333, 0.0003, 0.0545], ["Ga", 0.1668, 0.1661, 0.055], ["Ga", 0.3343, 0.5011, 0.0553], ["Ga", 0.5, 0.8336, 0.0545], ["Ga", 0.4993, 0.333, 0.0548], ["Ga", 0.6669, 0.6675, 0.0549], ["Ga", 0.8339, 0.9976, 0.0563], ["Ga", 0.6639, 0.1664, 0.0557], ["Ga", 0.8333, 0.5004, 0.0546], ["Ga", 0.0003, 0.833, 0.0548], ["Ga", 0.0028, 0.336, 0.0565], ["N", 0.0, 0.5, 0.069], ["N", 0.1667, 0.8333, 0.069], ["N", 0.0, 0.0, 0.069], ["N", 0.1667, 0.3333, 0.069], ["N", 0.3333, 0.6667, 0.069], ["N", 0.3333, 0.1667, 0.069], ["N", 0.5, 0.5, 0.069], ["N", 0.6667, 0.8333, 0.069], ["N", 0.5, 0.0, 0.069], ["N", 0.6667, 0.3333, 0.069], ["N", 0.8333, 0.6667, 0.069], ["N", 0.8333, 0.1667, 0.069], ["Ga", 0.0, 0.5, 0.1108], ["Ga", 0.1667, 0.8333, 0.1108], ["Ga", 0.0, 0.0, 0.1108], ["Ga", 0.1667, 0.3333, 0.1108], ["Ga", 0.3333, 0.6667, 0.1108], ["Ga", 0.3333, 0.1667, 0.1108], ["Ga", 0.5, 0.5, 0.1108], ["Ga", 0.6667, 0.8333, 0.1108], ["Ga", 0.5, 0.0, 0.1108], ["Ga", 0.6667, 0.3333, 0.1108], ["Ga", 0.8333, 0.6667, 0.1108], ["Ga", 0.8333, 0.1667, 0.1108], ["N", 0.1667, 0.6667, 0.1244], ["N", 0.3333, 1.0, 0.1244], ["N", 0.1667, 0.1667, 0.1244], ["N", 0.3333, 0.5, 0.1244], ["N", 0.5, 0.8333, 0.1244], ["N", 0.5, 0.3333, 0.1244], ["N", 0.6667, 0.6667, 0.1244], ["N", 0.8333, 1.0, 0.1244], ["N", 0.6667, 0.1667, 0.1244], ["N", 0.8333, 0.5, 0.1244], ["N", 0.0, 0.8333, 0.1244], ["N", 1.0, 0.3333, 0.1244], ["Ga", 0.1667, 0.6667, 0.1661], ["Ga", 0.3333, 1.0, 0.1661], ["Ga", 0.1667, 0.1667, 0.1661], ["Ga", 0.3333, 0.5, 0.1661], ["Ga", 0.5, 0.8333, 0.1661], ["Ga", 0.5, 0.3333, 0.1661], ["Ga", 0.6667, 0.6667, 0.1661], ["Ga", 0.8333, 1.0, 0.1661], ["Ga", 0.6667, 0.1667, 0.1661], ["Ga", 0.8333, 0.5, 0.1661], ["Ga", 0.0, 0.8333, 0.1661], ["Ga", 1.0, 0.3333, 0.1661], ["N", 0.0, 0.5, 0.1798], ["N", 0.1667, 0.8333, 0.1798], ["N", 0.0, 0.0, 0.1798], ["N", 0.1667, 0.3333, 0.1798], ["N", 0.3333, 0.6667, 0.1798], ["N", 0.3333, 0.1667, 0.1798], ["N", 0.5, 0.5, 0.1798], ["N", 0.6667, 0.8333, 0.1798], ["N", 0.5, 0.0, 0.1798], ["N", 0.6667, 0.3333, 0.1798], ["N", 0.8333, 0.6667, 0.1798], ["N", 0.8333, 0.1667, 0.1798], ["Ga", 0.0, 0.5, 0.2215], ["Ga", 0.1667, 0.8333, 0.2215], ["Ga", 0.0, 0.0, 0.2215], ["Ga", 0.1667, 0.3333, 0.2215], ["Ga", 0.3333, 0.6667, 0.2215], ["Ga", 0.3333, 0.1667, 0.2215], ["Ga", 0.5, 0.5, 0.2215], ["Ga", 0.6667, 0.8333, 0.2215], ["Ga", 0.5, 0.0, 0.2215], ["Ga", 0.6667, 0.3333, 0.2215], ["Ga", 0.8333, 0.6667, 0.2215], ["Ga", 0.8333, 0.1667, 0.2215], ["N", 0.1667, 0.6667, 0.2352], ["N", 0.3333, 1.0, 0.2352], ["N", 0.1667, 0.1667, 0.2352], ["N", 0.3333, 0.5, 0.2352], ["N", 0.5, 0.8333, 0.2352], ["N", 0.5, 0.3333, 0.2352], ["N", 0.6667, 0.6667, 0.2352], ["N", 0.8333, 1.0, 0.2352], ["N", 0.6667, 0.1667, 0.2352], ["N", 0.8333, 0.5, 0.2352], ["N", 0.0, 0.8333, 0.2352], ["N", 1.0, 0.3333, 0.2352], ["H", 0.3333, 1.0, 0.2569], ["H", 0.1667, 0.1667, 0.2569], ["H", 0.3333, 0.5, 0.2569], ["H", 0.5, 0.8333, 0.2569], ["H", 0.6667, 0.6667, 0.2569], ["H", 0.6667, 0.1667, 0.2569], ["H", 0.8333, 0.5, 0.2569], ["H", 0.0, 0.8333, 0.2569], ["H", 1.0, 0.3333, 0.2569], ["O", 0.118, 0.4586, 0.8561], ["O", 0.0397, 0.509, 0.6387], ["Sc", 0.0896, 0.768, 0.8299], ["O", 0.8064, 0.4935, 0.9058], ["O", 0.8627, 0.8627, 0.6898], ["Sc", 0.5933, 0.6657, 0.7644], ["Sc", 0.2833, 0.5338, 0.8231], ["O", 0.5084, 0.3447, 0.9126], ["O", 0.3474, 0.3455, 0.6842], ["O", 0.7459, 0.7961, 0.7916], ["Sc", 0.6752, 0.5056, 0.9374], ["O", 0.6747, 0.0085, 0.6825], ["O", 0.1, 0.1408, 0.8726], ["O", 0.1802, 0.8424, 0.9594], ["Sc", 0.017, 0.3454, 0.6636], ["Sc", 0.2625, 0.6905, 0.8733], ["Sc", 0.6416, 0.3469, 0.8771], ["Sc", 0.868, 0.5149, 0.7019], ["O", 0.9885, 0.4558, 0.9614], ["O", 0.3435, 0.1704, 0.6377], ["O", 0.3472, 0.6764, 0.6376], ["O", 0.1657, 0.6347, 0.9108], ["O", 0.4981, 0.4858, 0.6354], ["O", 0.5351, 0.047, 0.7915], ["O", 0.5187, 0.1833, 0.6827], ["O", 0.0136, 0.6271, 0.8622], ["Sc", 0.9961, 0.8262, 0.6618], ["O", 0.429, 0.484, 0.7392], ["Sc", 0.1346, 0.3268, 0.8837], ["O", 0.2152, 0.3317, 0.81], ["Sr", 0.7342, 0.9989, 0.8092], ["O", 0.0043, 0.0534, 0.8072], ["Sc", 0.8425, 0.0044, 0.6633], ["O", 0.9462, 0.5315, 0.7432], ["Sc", 0.6871, 0.1866, 0.6627], ["O", 0.0121, 0.0067, 0.6389], ["Sr", 0.4568, 0.2706, 0.7268], ["O", 0.953, 0.8263, 0.8502], ["O", 0.1794, 0.9328, 0.8003], ["Sc", 0.3464, 0.38, 0.7768], ["O", 0.9792, 0.8681, 0.9073], ["Sc", 0.3309, 0.8219, 0.9359], ["O", 0.6995, 0.8937, 0.961], ["Sc", 0.932, 0.4116, 0.8262], ["Sc", 0.5226, 0.8412, 0.6592], ["Sc", 0.9615, 0.4661, 0.8904], ["O", 0.9055, 0.2497, 0.804], ["Sr", 0.2295, 0.1323, 0.8314], ["O", 0.6819, 0.5, 0.6913], ["O", 0.8534, 0.1803, 0.639], ["O", 0.2639, 0.772, 0.7515], ["Sc", 0.9239, 0.9647, 0.8759], ["O", 0.2841, 0.44, 0.9097], ["O", 0.1778, 0.3348, 0.638], ["Sc", 0.3545, 0.0155, 0.6617], ["Sc", 0.6757, 0.6894, 0.7044], ["O", 0.6683, 0.3257, 0.6364], ["O", 0.1796, 0.838, 0.6389], ["O", 0.925, 0.0482, 0.7549], ["O", 0.724, 0.8504, 0.8511], ["Sc", 0.4337, 0.0133, 0.8778], ["O", 0.3172, 0.1636, 0.9572], ["O", 0.9205, 0.703, 0.7998], ["O", 0.5117, 0.4987, 0.9609], ["O", 0.6509, 0.3244, 0.9592], ["Sc", 0.153, 0.4843, 0.9405], ["Sc", 0.2452, 0.396, 0.7196], ["Sc", 0.9692, 0.9024, 0.7807], ["Sc", 0.3532, 0.3596, 0.9384], ["O", 0.4927, 0.1916, 0.8486], ["O", 0.8129, 0.3408, 0.8603], ["O", 0.7119, 0.5941, 0.746], ["O", 0.5102, 0.0077, 0.6375], ["O", 0.7613, 0.397, 0.8002], ["O", 0.158, 0.4194, 0.7568], ["Sc", 0.1941, 0.8681, 0.7191], ["Sc", 0.3363, 0.9531, 0.7766], ["O", 0.6009, 0.1625, 0.9007], ["O", 0.2798, 0.8599, 0.8517], ["O", 0.3672, 0.029, 0.7376], ["O", 0.8602, 0.6868, 0.6378], ["O", 0.447, 0.8417, 0.8959], ["Sr", 0.7626, 0.1227, 0.9326], ["Sc", 0.128, 0.5781, 0.7632], ["O", 0.0273, 0.1729, 0.6866], ["O", 0.4405, 0.2673, 0.7858], ["O", 0.6878, 0.8679, 0.6363], ["O", 0.4945, 0.0045, 0.9574], ["Sc", 0.0363, 0.2162, 0.7821], ["O", 0.1275, 0.5907, 0.8063], ["Sc", 0.0321, 0.0451, 0.7223], ["O", 0.192, 0.4991, 0.6858], ["Sc", 0.5447, 0.3672, 0.6607], ["O", 0.9997, 0.9888, 0.9594], ["O", 0.7764, 0.9515, 0.9034], ["O", 0.406, 0.649, 0.8552], ["Sc", 0.4899, 0.1704, 0.9353], ["O", 0.8533, 0.3432, 0.6858], ["O", 0.2063, 0.2183, 0.7409], ["Sc", 0.8136, 0.839, 0.9375], ["Sc", 0.1834, 0.6732, 0.6631], ["Sr", 0.5334, 0.9399, 0.7257], ["O", 0.9929, 0.3222, 0.9099], ["O", 0.3466, 0.8492, 0.6855], ["Sc", 0.187, 0.1759, 0.6614], ["O", 0.0547, 0.8924, 0.7416], ["O", 0.8143, 0.6753, 0.96], ["O", 0.1839, 0.0075, 0.6865], ["O", 0.6908, 0.6772, 0.9074], ["Sc", 0.5937, 0.7716, 0.8846], ["Sc", 0.8236, 0.5507, 0.7719], ["Sc", 0.1448, 0.9704, 0.9364], ["O", 0.7087, 0.5517, 0.8554], ["Sc", 0.3625, 0.5136, 0.6593], ["O", 0.3177, 0.998, 0.9115], ["Sc", 0.7675, 0.7135, 0.8291], ["Sc", 0.5728, 0.2332, 0.8081], ["O", 0.4383, 0.5737, 0.7947], ["Sc", 0.8663, 0.6733, 0.8843], ["O", 0.3165, 0.6666, 0.9602], ["O", 0.1917, 0.3453, 0.9622], ["O", 0.0424, 0.6973, 0.6897], ["O", 0.6229, 0.7893, 0.7335], ["O", 0.5169, 0.676, 0.6807]]}, "structure_after_r2scan": {"lattice_angstrom": [[9.567, 5.524, 0.0], [-9.567, 5.524, 0.0], [0.0, 0.0, 46.899]], "sites_fractional": [["Ga", 0.0039, 0.5024, 0.5996], ["Ga", 0.1686, 0.8348, 0.5988], ["Ga", 0.0029, 0.0008, 0.5987], ["Ga", 0.169, 0.3348, 0.5983], ["Ga", 0.3353, 0.6689, 0.5975], ["Ga", 0.3378, 0.1696, 0.598], ["Ga", 0.5035, 0.501, 0.5969], ["Ga", 0.6721, 0.8364, 0.5979], ["Ga", 0.5036, 0.0026, 0.598], ["Ga", 0.6706, 0.335, 0.5977], ["Ga", 0.8364, 0.668, 0.5997], ["Ga", 0.8377, 0.1686, 0.5988], ["N", 0.1689, 0.6692, 0.5848], ["N", 0.3358, 0.0014, 0.585], ["N", 0.1696, 0.1682, 0.585], ["N", 0.335, 0.5018, 0.5846], ["N", 0.5031, 0.8352, 0.5847], ["N", 0.5033, 0.3339, 0.5839], ["N", 0.6704, 0.669, 0.5848], ["N", 0.8388, 0.0037, 0.5846], ["N", 0.6712, 0.1674, 0.5847], ["N", 0.8379, 0.5022, 0.5852], ["N", 0.0036, 0.8358, 0.5848], ["N", 0.0027, 0.3354, 0.585], ["Ga", 0.1665, 0.667, 0.5432], ["Ga", 0.3334, 0.9999, 0.5432], ["Ga", 0.1668, 0.1667, 0.5432], ["Ga", 0.3333, 0.5001, 0.5429], ["Ga", 0.5005, 0.8337, 0.543], ["Ga", 0.5004, 0.3331, 0.5426], ["Ga", 0.6678, 0.6672, 0.5431], ["Ga", 0.8344, 0.0009, 0.5431], ["Ga", 0.6675, 0.1667, 0.543], ["Ga", 0.8344, 0.5008, 0.5434], ["Ga", 0.0004, 0.8336, 0.5433], ["Ga", 0.0002, 0.3338, 0.5433], ["N", 0.0, 0.5, 0.5292], ["N", 0.1667, 0.8333, 0.5292], ["N", 0.0, 0.0, 0.5292], ["N", 0.1667, 0.3333, 0.5292], ["N", 0.3333, 0.6667, 0.5292], ["N", 0.3333, 0.1667, 0.5292], ["N", 0.5, 0.5, 0.5292], ["N", 0.6667, 0.8333, 0.5292], ["N", 0.5, 0.0, 0.5292], ["N", 0.6667, 0.3333, 0.5292], ["N", 0.8333, 0.6667, 0.5292], ["N", 0.8333, 0.1667, 0.5292], ["Ga", 0.0, 0.5, 0.4875], ["Ga", 0.1667, 0.8333, 0.4875], ["Ga", 0.0, 0.0, 0.4875], ["Ga", 0.1667, 0.3333, 0.4875], ["Ga", 0.3333, 0.6667, 0.4875], ["Ga", 0.3333, 0.1667, 0.4875], ["Ga", 0.5, 0.5, 0.4875], ["Ga", 0.6667, 0.8333, 0.4875], ["Ga", 0.5, 0.0, 0.4875], ["Ga", 0.6667, 0.3333, 0.4875], ["Ga", 0.8333, 0.6667, 0.4875], ["Ga", 0.8333, 0.1667, 0.4875], ["N", 0.1667, 0.6667, 0.4739], ["N", 0.3333, 1.0, 0.4739], ["N", 0.1667, 0.1667, 0.4739], ["N", 0.3333, 0.5, 0.4739], ["N", 0.5, 0.8333, 0.4739], ["N", 0.5, 0.3333, 0.4739], ["N", 0.6667, 0.6667, 0.4739], ["N", 0.8333, 1.0, 0.4739], ["N", 0.6667, 0.1667, 0.4739], ["N", 0.8333, 0.5, 0.4739], ["N", 0.0, 0.8333, 0.4739], ["N", 1.0, 0.3333, 0.4739], ["Ga", 0.1667, 0.6667, 0.4321], ["Ga", 0.3333, 1.0, 0.4321], ["Ga", 0.1667, 0.1667, 0.4321], ["Ga", 0.3333, 0.5, 0.4321], ["Ga", 0.5, 0.8333, 0.4321], ["Ga", 0.5, 0.3333, 0.4321], ["Ga", 0.6667, 0.6667, 0.4321], ["Ga", 0.8333, 1.0, 0.4321], ["Ga", 0.6667, 0.1667, 0.4321], ["Ga", 0.8333, 0.5, 0.4321], ["Ga", 0.0, 0.8333, 0.4321], ["Ga", 1.0, 0.3333, 0.4321], ["N", 0.0, 0.5, 0.4185], ["N", 0.1667, 0.8333, 0.4185], ["N", 0.0, 0.0, 0.4185], ["N", 0.1667, 0.3333, 0.4185], ["N", 0.3333, 0.6667, 0.4185], ["N", 0.3333, 0.1667, 0.4185], ["N", 0.5, 0.5, 0.4185], ["N", 0.6667, 0.8333, 0.4185], ["N", 0.5, 0.0, 0.4185], ["N", 0.6667, 0.3333, 0.4185], ["N", 0.8333, 0.6667, 0.4185], ["N", 0.8333, 0.1667, 0.4185], ["Ga", 0.0, 0.5, 0.3767], ["Ga", 0.1667, 0.8333, 0.3767], ["Ga", 0.0, 0.0, 0.3767], ["Ga", 0.1667, 0.3333, 0.3767], ["Ga", 0.3333, 0.6667, 0.3767], ["Ga", 0.3333, 0.1667, 0.3767], ["Ga", 0.5, 0.5, 0.3767], ["Ga", 0.6667, 0.8333, 0.3767], ["Ga", 0.5, 0.0, 0.3767], ["Ga", 0.6667, 0.3333, 0.3767], ["Ga", 0.8333, 0.6667, 0.3767], ["Ga", 0.8333, 0.1667, 0.3767], ["N", 0.1667, 0.6667, 0.3631], ["N", 0.3333, 1.0, 0.3631], ["N", 0.1667, 0.1667, 0.3631], ["N", 0.3333, 0.5, 0.3631], ["N", 0.5, 0.8333, 0.3631], ["N", 0.5, 0.3333, 0.3631], ["N", 0.6667, 0.6667, 0.3631], ["N", 0.8333, 1.0, 0.3631], ["N", 0.6667, 0.1667, 0.3631], ["N", 0.8333, 0.5, 0.3631], ["N", 0.0, 0.8333, 0.3631], ["N", 1.0, 0.3333, 0.3631], ["H", 0.3333, 1.0, 0.3413], ["H", 0.1667, 0.1667, 0.3413], ["H", 0.3333, 0.5, 0.3413], ["H", 0.5, 0.8333, 0.3413], ["H", 0.6667, 0.6667, 0.3413], ["H", 0.6667, 0.1667, 0.3413], ["H", 0.8333, 0.5, 0.3413], ["H", 0.0, 0.8333, 0.3413], ["H", 1.0, 0.3333, 0.3413], ["Ga", 0.9926, 0.4949, 0.999], ["Ga", 0.1612, 0.8284, 0.9993], ["Ga", 0.9963, 0.9969, 0.9988], ["Ga", 0.1655, 0.331, 0.0012], ["Ga", 0.3268, 0.6624, 0.9992], ["Ga", 0.3259, 0.1631, 0.9985], ["Ga", 0.4974, 0.5004, 0.0002], ["Ga", 0.6625, 0.8361, 0.9989], ["Ga", 0.4929, 0.9942, 0.9973], ["Ga", 0.6612, 0.331, 0.9984], ["Ga", 0.8276, 0.6658, 0.999], ["Ga", 0.8336, 0.1667, 0.0085], ["N", 0.16, 0.6626, 0.0134], ["N", 0.3299, 0.9985, 0.0125], ["N", 0.1619, 0.1618, 0.0136], ["N", 0.3315, 0.5001, 0.0141], ["N", 0.4939, 0.8314, 0.0128], ["N", 0.4939, 0.3291, 0.0131], ["N", 0.6627, 0.6692, 0.0135], ["N", 0.8328, 0.9987, 0.0145], ["N", 0.6619, 0.1628, 0.0124], ["N", 0.8266, 0.4975, 0.0128], ["N", 0.996, 0.8303, 0.0131], ["N", 0.0003, 0.3328, 0.0153], ["Ga", 0.166, 0.6665, 0.0548], ["Ga", 0.3327, 1.0, 0.0544], ["Ga", 0.1663, 0.1656, 0.055], ["Ga", 0.3339, 0.501, 0.0553], ["Ga", 0.4989, 0.8329, 0.0545], ["Ga", 0.4986, 0.3326, 0.0547], ["Ga", 0.6662, 0.667, 0.0549], ["Ga", 0.8337, 0.9976, 0.0561], ["Ga", 0.6633, 0.1661, 0.0555], ["Ga", 0.8325, 0.5002, 0.0546], ["Ga", 0.9996, 0.8325, 0.0547], ["Ga", 0.0024, 0.3356, 0.0566], ["N", 0.0, 0.5, 0.069], ["N", 0.1667, 0.8333, 0.069], ["N", 0.0, 0.0, 0.069], ["N", 0.1667, 0.3333, 0.069], ["N", 0.3333, 0.6667, 0.069], ["N", 0.3333, 0.1667, 0.069], ["N", 0.5, 0.5, 0.069], ["N", 0.6667, 0.8333, 0.069], ["N", 0.5, 0.0, 0.069], ["N", 0.6667, 0.3333, 0.069], ["N", 0.8333, 0.6667, 0.069], ["N", 0.8333, 0.1667, 0.069], ["Ga", 0.0, 0.5, 0.1108], ["Ga", 0.1667, 0.8333, 0.1108], ["Ga", 0.0, 0.0, 0.1108], ["Ga", 0.1667, 0.3333, 0.1108], ["Ga", 0.3333, 0.6667, 0.1108], ["Ga", 0.3333, 0.1667, 0.1108], ["Ga", 0.5, 0.5, 0.1108], ["Ga", 0.6667, 0.8333, 0.1108], ["Ga", 0.5, 0.0, 0.1108], ["Ga", 0.6667, 0.3333, 0.1108], ["Ga", 0.8333, 0.6667, 0.1108], ["Ga", 0.8333, 0.1667, 0.1108], ["N", 0.1667, 0.6667, 0.1244], ["N", 0.3333, 1.0, 0.1244], ["N", 0.1667, 0.1667, 0.1244], ["N", 0.3333, 0.5, 0.1244], ["N", 0.5, 0.8333, 0.1244], ["N", 0.5, 0.3333, 0.1244], ["N", 0.6667, 0.6667, 0.1244], ["N", 0.8333, 1.0, 0.1244], ["N", 0.6667, 0.1667, 0.1244], ["N", 0.8333, 0.5, 0.1244], ["N", 0.0, 0.8333, 0.1244], ["N", 1.0, 0.3333, 0.1244], ["Ga", 0.1667, 0.6667, 0.1661], ["Ga", 0.3333, 1.0, 0.1661], ["Ga", 0.1667, 0.1667, 0.1661], ["Ga", 0.3333, 0.5, 0.1661], ["Ga", 0.5, 0.8333, 0.1661], ["Ga", 0.5, 0.3333, 0.1661], ["Ga", 0.6667, 0.6667, 0.1661], ["Ga", 0.8333, 1.0, 0.1661], ["Ga", 0.6667, 0.1667, 0.1661], ["Ga", 0.8333, 0.5, 0.1661], ["Ga", 0.0, 0.8333, 0.1661], ["Ga", 1.0, 0.3333, 0.1661], ["N", 0.0, 0.5, 0.1798], ["N", 0.1667, 0.8333, 0.1798], ["N", 0.0, 0.0, 0.1798], ["N", 0.1667, 0.3333, 0.1798], ["N", 0.3333, 0.6667, 0.1798], ["N", 0.3333, 0.1667, 0.1798], ["N", 0.5, 0.5, 0.1798], ["N", 0.6667, 0.8333, 0.1798], ["N", 0.5, 0.0, 0.1798], ["N", 0.6667, 0.3333, 0.1798], ["N", 0.8333, 0.6667, 0.1798], ["N", 0.8333, 0.1667, 0.1798], ["Ga", 0.0, 0.5, 0.2215], ["Ga", 0.1667, 0.8333, 0.2215], ["Ga", 0.0, 0.0, 0.2215], ["Ga", 0.1667, 0.3333, 0.2215], ["Ga", 0.3333, 0.6667, 0.2215], ["Ga", 0.3333, 0.1667, 0.2215], ["Ga", 0.5, 0.5, 0.2215], ["Ga", 0.6667, 0.8333, 0.2215], ["Ga", 0.5, 0.0, 0.2215], ["Ga", 0.6667, 0.3333, 0.2215], ["Ga", 0.8333, 0.6667, 0.2215], ["Ga", 0.8333, 0.1667, 0.2215], ["N", 0.1667, 0.6667, 0.2352], ["N", 0.3333, 1.0, 0.2352], ["N", 0.1667, 0.1667, 0.2352], ["N", 0.3333, 0.5, 0.2352], ["N", 0.5, 0.8333, 0.2352], ["N", 0.5, 0.3333, 0.2352], ["N", 0.6667, 0.6667, 0.2352], ["N", 0.8333, 1.0, 0.2352], ["N", 0.6667, 0.1667, 0.2352], ["N", 0.8333, 0.5, 0.2352], ["N", 0.0, 0.8333, 0.2352], ["N", 1.0, 0.3333, 0.2352], ["H", 0.3333, 1.0, 0.2569], ["H", 0.1667, 0.1667, 0.2569], ["H", 0.3333, 0.5, 0.2569], ["H", 0.5, 0.8333, 0.2569], ["H", 0.6667, 0.6667, 0.2569], ["H", 0.6667, 0.1667, 0.2569], ["H", 0.8333, 0.5, 0.2569], ["H", 0.0, 0.8333, 0.2569], ["H", 1.0, 0.3333, 0.2569], ["O", 0.0978, 0.4461, 0.8566], ["O", 0.0344, 0.5068, 0.6385], ["Sc", 0.0675, 0.7533, 0.8297], ["O", 0.7875, 0.4794, 0.906], ["O", 0.856, 0.861, 0.6902], ["Sc", 0.5682, 0.6506, 0.7642], ["Sc", 0.2591, 0.5185, 0.823], ["O", 0.4916, 0.3326, 0.9131], ["O", 0.3386, 0.341, 0.6844], ["O", 0.7216, 0.7801, 0.7919], ["Sc", 0.6602, 0.4936, 0.9376], ["O", 0.6676, 0.0054, 0.6829], ["O", 0.0771, 0.1261, 0.8733], ["O", 0.1664, 0.8328, 0.9596], ["Sc", 0.0097, 0.3426, 0.6635], ["Sc", 0.2415, 0.6765, 0.8732], ["Sc", 0.6203, 0.333, 0.8773], ["Sc", 0.8581, 0.5104, 0.7018], ["O", 0.9757, 0.4447, 0.9623], ["O", 0.3371, 0.1675, 0.638], ["O", 0.3414, 0.6734, 0.6377], ["O", 0.148, 0.6221, 0.9111], ["O", 0.4906, 0.4826, 0.6357], ["O", 0.5099, 0.0323, 0.7925], ["O", 0.5114, 0.1804, 0.683], ["O", 0.9935, 0.6133, 0.8624], ["Sc", 0.9891, 0.8235, 0.6619], ["O", 0.4085, 0.4723, 0.7396], ["Sc", 0.1146, 0.3134, 0.8837], ["O", 0.1906, 0.3155, 0.8099], ["Sr", 0.7084, 0.9802, 0.8097], ["O", 0.9772, 0.0373, 0.8079], ["Sc", 0.8352, 0.0019, 0.6636], ["O", 0.9269, 0.5211, 0.7434], ["Sc", 0.6794, 0.1832, 0.6631], ["O", 0.0057, 0.0041, 0.639], ["Sr", 0.4398, 0.2621, 0.7265], ["O", 0.9309, 0.81, 0.8505], ["O", 0.1542, 0.9197, 0.8005], ["Sc", 0.3215, 0.3635, 0.7765], ["O", 0.9597, 0.8544, 0.9075], ["Sc", 0.3141, 0.8095, 0.9357], ["O", 0.6884, 0.886, 0.9615], ["Sc", 0.9074, 0.3975, 0.826], ["Sc", 0.5156, 0.8379, 0.6595], ["Sc", 0.9417, 0.452, 0.8902], ["O", 0.8785, 0.2326, 0.8045], ["Sr", 0.206, 0.1186, 0.8316], ["O", 0.6745, 0.499, 0.6912], ["O", 0.8469, 0.1773, 0.6392], ["O", 0.2414, 0.7634, 0.7523], ["Sc", 0.9015, 0.9488, 0.8757], ["O", 0.2662, 0.4261, 0.9095], ["O", 0.1716, 0.3323, 0.6382], ["Sc", 0.3466, 0.0115, 0.6621], ["Sc", 0.6671, 0.6858, 0.7049], ["O", 0.6613, 0.323, 0.6366], ["O", 0.1737, 0.8359, 0.6391], ["O", 0.9097, 0.0361, 0.7548], ["O", 0.7012, 0.8328, 0.8515], ["Sc", 0.4121, 0.9994, 0.8777], ["O", 0.3029, 0.1536, 0.9575], ["O", 0.898, 0.689, 0.8], ["O", 0.4974, 0.4883, 0.961], ["O", 0.6353, 0.3132, 0.9595], ["Sc", 0.1371, 0.4721, 0.9404], ["Sc", 0.2253, 0.3835, 0.7194], ["Sc", 0.9478, 0.8893, 0.7807], ["Sc", 0.3388, 0.349, 0.9384], ["O", 0.4709, 0.1781, 0.8491], ["O", 0.7921, 0.3264, 0.8606], ["O", 0.6931, 0.5855, 0.7461], ["O", 0.5038, 0.0053, 0.6379], ["O", 0.7387, 0.3848, 0.8004], ["O", 0.1354, 0.405, 0.7567], ["Sc", 0.1811, 0.8596, 0.7191], ["Sc", 0.314, 0.9472, 0.7764], ["O", 0.5805, 0.1486, 0.9006], ["O", 0.2575, 0.8456, 0.852], ["O", 0.3541, 0.0218, 0.7372], ["O", 0.8549, 0.6842, 0.6378], ["O", 0.427, 0.8287, 0.896], ["Sr", 0.7416, 0.1076, 0.9313], ["Sc", 0.1085, 0.5667, 0.7632], ["O", 0.0219, 0.1724, 0.687], ["O", 0.4141, 0.2484, 0.7865], ["O", 0.6821, 0.8667, 0.6365], ["O", 0.4802, 0.9939, 0.9575], ["Sc", 0.0109, 0.2017, 0.7828], ["O", 0.1018, 0.5741, 0.8062], ["Sc", 0.0189, 0.0357, 0.7223], ["O", 0.1834, 0.496, 0.6859], ["Sc", 0.5375, 0.364, 0.6609], ["O", 0.9859, 0.9773, 0.9597], ["O", 0.7537, 0.9338, 0.9035], ["O", 0.3842, 0.6345, 0.8551], ["Sc", 0.4733, 0.1582, 0.9354], ["O", 0.8461, 0.3399, 0.6858], ["O", 0.1911, 0.2083, 0.741], ["Sc", 0.7977, 0.8266, 0.9377], ["Sc", 0.176, 0.6695, 0.6632], ["Sr", 0.5225, 0.9352, 0.726], ["O", 0.9752, 0.31, 0.9105], ["O", 0.3385, 0.8448, 0.6856], ["Sc", 0.1795, 0.1723, 0.6616], ["O", 0.042, 0.8843, 0.7418], ["O", 0.8, 0.6637, 0.9602], ["O", 0.1748, 0.003, 0.6864], ["O", 0.6727, 0.6622, 0.9081], ["Sc", 0.572, 0.754, 0.885], ["Sc", 0.8021, 0.5379, 0.7719], ["Sc", 0.128, 0.9576, 0.9361], ["O", 0.6874, 0.5368, 0.8557], ["Sc", 0.3554, 0.5102, 0.6599], ["O", 0.2996, 0.9862, 0.9119], ["Sc", 0.7458, 0.6979, 0.829], ["Sc", 0.5503, 0.219, 0.8085], ["O", 0.4115, 0.559, 0.7943], ["Sc", 0.8461, 0.6591, 0.8844], ["O", 0.3032, 0.6567, 0.9601], ["O", 0.1806, 0.3381, 0.9627], ["O", 0.0334, 0.6923, 0.6896], ["O", 0.6061, 0.78, 0.7339], ["O", 0.5107, 0.6734, 0.6807]]}, "definitions": "The barrier for holes is the channel's valence edge less the insulator's, and that for electrons is the insulator's conduction edge less the channel's. By our own rule, the glass's valence edge passes over one filled level for every 20 anions, which in oxides usually puts it 0.2 to 0.7 eV under the highest, and with nitrogen can put it further. Its conduction edge passes over up to as many empty levels that are spread over fewer than ten atoms.", "run_times": ["r²SCAN and HSE06 on the channel's crystal (4 atoms): 11 s on 16 vCPUs (Intel Xeon).", "melt, quench and vibrations of the glass with PET-MAD, 6 runs (103 atoms): 1,212 to 1,484 s each on 4 vCPUs (Intel Xeon).", "r²SCAN relaxation of the glass in the DFT code, 6 runs (103 atoms): 167 to 566 s each on 16 vCPUs (AMD EPYC, Intel Xeon).", "levels of the glass in the DFT code, once with HSE06 and twice with dielectric-dependent PBE0, 6 runs (103 atoms): 235 to 528 s each on 16 vCPUs (AMD EPYC, Intel Xeon).", "melt and quench of the insulator on the channel with PET-MAD, 10 runs (292 atoms): 839 to 3,001 s each on 16 vCPUs (AMD EPYC, Intel Xeon).", "r²SCAN relaxation of the stack in the DFT code, 10 runs (382 atoms): 381 to 1,283 s each on 16 vCPUs (AMD EPYC, Intel Xeon)."]}